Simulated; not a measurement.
{"formula": "ZrPdGe", "space_group": "Pnma", "property": "pair of antisites", "of": {"defect": "Ge and Pd on each other's sites", "charge": 0}, "method": {"name": "r²SCAN supercell, relaxed in a fixed cell", "program": "dft", "known_error": "It wasn't checked against measurement; in our tests larger cells changed it by up to 0.52 eV, and may change it by more where the two atoms aren't neighbours or leave their sites."}, "notes": ["Two nearby atoms of unlike elements, from among Ge, Pd and Zr, were exchanged in a supercell of 48 atoms that repeats every 10.2 Å, and all atoms were relaxed in the fixed cell."], "structure": {"cell": {"a": 6.707, "b": 3.963, "c": 7.736}, "sites": [["Zr", "4c", 0.0299, 0.25, 0.1849], ["Pd", "4c", 0.1412, 0.25, 0.5614], ["Ge", "4c", 0.2521, 0.25, 0.8773]], "relaxed_in": "r²SCAN", "starting_structure": "a calculated one from the Materials Project"}, "values": {"energy_to_exchange_two_nearby_atoms_eV": 2.95}, "ground_state": {"method": "r²SCAN", "program": "dft", "energy_above_hull_meV_per_atom": 0, "magnetic_order": "none"}, "notes_on_the_results": {"notes": ["The cheapest pair is Ge–Pd (2.55 Å), whose exchange takes 2.95 eV.", "The mean distance to the atoms that were nearest to each site goes from 2.67 to 2.70 Å with Pd on Ge's site (3 Zr, 1 Ge and 3 Pd, which end at 2.41 to 2.85 Å) and from 2.57 to 2.58 Å with Ge on Pd's site (1 Pd and 3 Ge, which end at 2.41 to 2.81 Å).", "A learned potential (PET-OMat) gave DFT its first guesses, and found no other low minimum by pushing the atoms around this pair, leaving aside any in which it goes back. Also relaxed: Ge–Pd (2.54 Å), 0.09 eV higher; Ge–Pd (2.65 Å), 0.39 eV higher; Pd–Zr (3.01 Å), 0.69 eV higher; Pd–Zr (3.12 Å), 0.86 eV higher; Pd–Zr (3.23 Å), 1.07 eV higher. Part of that comparison is only on the relaxation's coarser k-points. Further pairs were relaxed only with that potential, which puts Ge–Zr (2.81 Å), Ge–Zr (2.88 Å) and Ge–Zr (2.78 Å) higher, though it can misrank them."]}, "run_times": {"this_property": ["The learned potential PET-OMat, relaxations of a supercell with an antisite pair (48 atoms, 9 defect positions): 19 s on 16 vCPUs (AMD EPYC).", "r²SCAN relaxation in a fixed cell, 7 runs (48 atoms, 3×3×3 k-mesh): from 40 s (4 steps) to 1.9 min (6 steps) on 16 vCPUs (Intel Xeon), summing to 8.1 min.", "r²SCAN single point, 15 runs: from 13 s (12 atoms, 768 k-points) to 6.1 min (48 atoms, 3×3×3 k-mesh, spin-polarised) on 16 vCPUs (Intel Xeon), summing to 39 min.", "r²SCAN single point (12 atoms, 108 k-points): 16 s on 4 vCPUs (Intel Xeon).", "Together these used 13 vCPU-hours.", "Its runs, timed or not, include those on the perfect crystal."]}}